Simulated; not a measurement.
{"formula": "FePtAl2", "space_group": "Fm-3m", "property": "magnetocrystalline anisotropy and orbital moments", "method": {"name": "r²SCAN with spin–orbit coupling, in the projected form, by second variation, summed by tetrahedra", "program": "dft", "known_error": "On 20 ferromagnetic metals in our tests, given their measured structures and orders, it had the measured easy direction for 16 and the anisotropy constant within a factor of two for 10, but another order can reverse its sign. r²SCAN has no unique form for spins that can tilt. On 60 random magnets with small cells, in the DFT code but with smearing, older PAW data and coarser k-meshes, the spin–orbit part in its multicollinear form, which we trust less, differed from the projected form's by a median of 21%, and had the other sign for 6. In the projected form, second variation came within 10% of self-consistent runs for 56 of the 58 of those that had both."}, "notes": ["With so heavy an element, second variation can be a third off a self-consistent result.", "The anisotropy is for 0 K, and includes the dipolar energy. We haven't tested the orbital moments against measurements.", "The remaining notes are on the crystal's structure and ground state.", "r²SCAN puts the magnetic metals Cr, Fe and Co too low in energy beside many of their compounds, so one that has been made can seem unstable, most of all where that element is among its competing phases.", "r²SCAN can give a metal moments that are too large, or that the real one lacks, and can choose the wrong order."], "caution": "The crystal's structure or ground state is in some doubt; see the notes after the results.", "values": {"anisotropy_constant_MJ_per_m3": 7.79, "anisotropy_energy_meV_per_magnetic_atom": 2.6, "easy_axis": "c", "direction_is_clear_of_the_k_point_error": true, "orbital_moments_μB": {"spins along c": {"Fe": 0.038}, "spins along a": {"Fe": 0.022}}}, "structure": {"cell": {"a": 5.956}, "sites": [["Fe", "4a", 0, 0, 0], ["Pt", "4b", 0.5, 0.5, 0.5], ["Al", "8c", 0.25, 0.25, 0.25]], "relaxed_in": "r²SCAN", "starting_structure": "a calculated one from the Alexandria database"}, "ground_state": {"method": "r²SCAN", "program": "dft", "energy_above_hull_meV_per_atom": 75, "magnetic_order": "antiferromagnetic"}, "notes_on_the_results": {"notes": ["In the calculated order, spins are opposed in 2/3 of the Fe–Fe pairs at 4.21 Å and in 1/3 at 5.96 Å. The real crystal's pattern can be another.", "Spin–orbit coupling is added to the collinear state by second variation. In r²SCAN the spin moments within atomic spheres are Fe ±1.76 μB.", "The easy axis is c. Spins at right angles to it, along a, cost 2.57 meV per magnetic atom more, so K = 7.79 MJ/m³, to within about 0.11 from the k-points and how they are summed. The order has less symmetry than the crystal, and this is for the domain whose spins are reversed by the shortest step along c and kept by that along a.", "In meV per magnetic atom, the energy along a less that along c is made of +2.49 from spin–orbit coupling in second variation with smearing, +0.07 from removing the smearing and +0.00 from the dipolar fields between the atoms (without a sample's shape). Half the change in each element's spin–orbit energy is Fe −0.09, Pt +2.48, Al −0.01. That splits what two elements cause together equally between them, and would add up to the first part if second order were exact.", "Orbital moments are means over a site's atoms, projected on orthogonalised (Löwdin) atomic orbitals, in second variation, and positive where parallel to the atom's spin.", "The dipolar part is summed over the spin density of the run without spin–orbit coupling. It leaves out each atom's field on itself, taking an atom to be all the points that lie nearest to it.", "In its projected form, r²SCAN sees the spin density only along the direction that is being tested, so a tilt of the spins away from that direction has no exchange field.", "The finest k-mesh has 1,728 points. The directions' energies are summed on it by tetrahedra, which have no smearing but converge more slowly with the k-mesh. The density, the spin and orbital moments and the elements' shares have a Gaussian smearing of 0.1 eV. The PAW data and the cutoff, of 627 eV, are the defaults of the DFT code.", "The remaining notes are on the crystal's structure and ground state.", "Learned potentials relaxed some other structures of this formula and put them higher, and DFT didn't calculate them, so one may still be lower.", "In its magnetic order, a distortion strains the crystal by up to 1.7%, which is averaged out in the structure that is given."]}, "run_times": {"this_property": ["r²SCAN single point (16 atoms, 6×6×6 k-mesh, spin-polarised): 73 s on 4 vCPUs (Intel Xeon).", "NumPy and SciPy, dipolar sum over the spin density: 14 s on 4 vCPUs (Intel Xeon).", "r²SCAN single point with force-theorem magnetic anisotropy, continued from the converged state (16 atoms, 6×6×6 k-mesh, 12×12×12 k-mesh for the non-self-consistent bands, spin-polarised): 6.4 min on 4 vCPUs (Intel Xeon).", "Together these used 31 vCPU-minutes."]}}